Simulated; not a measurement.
{"formula": "BaSrAuAs", "space_group": "F-43m", "property": "surface energy and band edges", "of": {"face": "(3 3 1)", "terminations": ["half a plane of Au, with Ba at 0.45 Å beneath it as cut", "half a plane of Au, with Sr at 0.44 Å beneath it as cut"]}, "method": {"name": "r²SCAN+rVV10 on a slab, with HSE06 for the band edges that are marked so", "program": "dft", "known_error": "In our tests on ten faces, ionisation energies were on average 0.4 eV off in HSE06 and 0.8 in r²SCAN, and up to 1.1 and 1.7 too low (MgO), and seven faces' affinities 0.3 and 0.4 eV off on average, and up to 0.9 and 1.2; the surface energy is untested."}, "notes": ["The cut leaves half of one plane on each side, and a face that ends in a whole plane can have very different values.", "The cut breaks 6.1 Ba–Au (3.36 Å), 6.1 Sr–Au (3.36 Å), 4.6 Ba–As (3.36 Å) and 4.6 Sr–As (3.36 Å) bonds per nm², besides 10.7 Ba–Sr (3.88 Å) contacts, for the two new faces together.", "The slab's two sides differ, so its energy and stress are their means, and any pair of numbers is in the order of the terminations.", "The slab is bare and stoichiometric. A learned potential (PET-OMat) chose its cut and starting positions, from which r²SCAN+rVV10 relaxed it, with its middle held. A reconstruction may have been missed.", "The values leave out spin–orbit coupling."], "caution": "Some of these results are doubtful; see the notes after them.", "structure": {"cell": {"a": 7.752}, "sites": [["Ba", "4a", 0, 0, 0], ["Sr", "4b", 0.5, 0.5, 0.5], ["Au", "4c", 0.25, 0.25, 0.25], ["As", "4d", 0.75, 0.75, 0.75]], "relaxed_in": "r²SCAN+rVV10", "starting_structure": "a calculated one from the Alexandria database", "slab": {"atoms": 80, "thickness_A": 17.8, "surface_cell": {"a": 10.96, "b": 12.26, "gamma": 77.1}}}, "values": {"mean_surface_energy_J_per_m2": 0.72, "ionisation_energy_eV": [3.18, 3.35], "electron_affinity_eV": [2.42, 2.58], "ionisation_energy_hse06_eV": [3.15, 3.32], "electron_affinity_hse06_eV": [2.3, 2.47], "mean_tensile_surface_stress_averaged_over_directions_N_per_m": 1.0, "outer_atoms_move_out_from_slab_middle_A": [{"Au": 0.02}, {"Au": -0.12}]}, "ground_state": {"method": "r²SCAN+rVV10", "program": "dft", "energy_above_hull_meV_per_atom": 44, "magnetic_order": "none"}, "notes_on_the_results": {"notes": ["Another cut of this face, which the learned potential puts about as low or lower, wasn't calculated to the end or failed a check.", "The remaining notes are on the crystal's structure and ground state.", "At its size, the gap in r²SCAN+rVV10 is typically 20 to 40% too narrow, by our tests, and can be under half the real one."]}, "run_times": {"this_property": ["The learned potential PET-OMat, first guess at the structure, which DFT may not use (4 atoms): 11 s on 4 vCPUs (Intel Xeon).", "The learned potential PET-OMat, screening and relaxations of candidate slabs, 3 runs (at most 128 atoms): from 24 s (1 face) to 98 s (9 faces) on 16 vCPUs, summing to 2.8 min.", "r²SCAN+rVV10 relaxation in a fixed cell, 6 runs (cell with vacuum): from 22 s (32 atoms, 15 k-points, 4 steps) to 2.1 min (80 atoms, 6 k-points, 4 steps) on 16 vCPUs, summing to 5.7 min.", "r²SCAN+rVV10 single point, 15 runs: from 11 s (8 atoms, 171 k-points) to 2.0 min (40 atoms, 50 k-points, cell with vacuum) on 16 vCPUs, summing to 12 min.", "r²SCAN+rVV10 single point, 7 runs: from 10 s (4 atoms, 288 k-points) to 30 s (4 atoms, 1,500 k-points) on 4 vCPUs (AMD EPYC), summing to 2.3 min.", "r²SCAN+rVV10 single point with band energies, 3 runs (cell with vacuum): from 60 s (32 atoms, 24 k-points, bands at 22 k-points) to 4.7 min (80 atoms, 9 k-points, bands at 14 k-points) on 16 vCPUs, summing to 7.0 min.", "r²SCAN+rVV10 single point with band energies, 2 runs (4 atoms, bands at 1 k-point): 5 s (5×5×5 k-mesh) and 6 s (6×6×6 k-mesh) on 4 vCPUs (AMD EPYC).", "HSE06 single point with band energies (4 atoms, 5×5×5 k-mesh, bands at 3 k-points): 20 s on 16 vCPUs (AMD EPYC).", "HSE06 single point, 3 runs (cell with vacuum): from 41 s (24 atoms, 9 k-points) to 4.2 min (56 atoms, 4 k-points) on 16 vCPUs, summing to 7.5 min.", "Together these used 9.6 vCPU-hours.", "These runs were for 5 cuts of its faces together."]}}